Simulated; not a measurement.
{"formula": "Ba3Bi2O6", "space_group": "I4/mmm", "property": "Seebeck coefficient against doping and temperature", "of": {"carriers": "electrons"}, "method": {"name": "Boltzmann equation at a constant relaxation time, on r²SCAN's bands with spin–orbit coupling", "program": "The DFT code and BoltzTraP2 26.3.1", "known_error": "In our tests on 18 doped crystals with gaps under 1 eV in r²SCAN, it missed 76 measured coefficients by 24 μV/K in the median, and nine in ten by under 100. Our checks add no k-points between the lines that a note describes, so a value can occasionally be off by several times what they show, above all where many bands cross near an edge, as in a supercell."}, "notes": ["The undoped values hang on the gap, and the coefficient above all on the assumption that electrons and holes have the same relaxation time. At 300 K they hold only for a perfect crystal, since a real one's defects can outnumber so few carriers.", "Each mass is that of one parabolic band with as many electrons and the same conductivity or Seebeck coefficient. Those are of the electrons alone, and count the undoped crystal's own among them.", "While one sign of carrier conducts, the coefficient depends on how the relaxation time changes with energy, and not on its length. The second set of values has scattering in proportion to the density of states, which in doped crystals missed measurements by more, nearly always falling short, and sometimes had the wrong sign.", "The highest power factor is sought among the dopings of 10¹⁷ to 10²¹ per cm³ that give the coefficient the carriers' own sign, and leave the Fermi level within 0.5 eV of the gap.", "Doping only moves the Fermi level in the static crystal's bands, which is crude at 10²¹ per cm³. Phonon drag and polarons are left out, and whether the crystal can be so doped or so heated isn't calculated."], "caution": "Some of these results are doubtful; see the notes after them.", "values": {"net_doping_per_cm3": [1e+18, 1e+19, 1e+20, 1e+21], "seebeck_coefficient_microvolt_per_K": {"300 K": [-616, -417, -222, -44], "600 K": [-547, -473, -276, -82], "900 K": [100, -338, -304, -109]}, "seebeck_coefficient_with_scattering_by_density_of_states_microvolt_per_K": {"300 K": [-583, -386, -197, -53], "600 K": [-30, -458, -274, -105], "900 K": [388, 114, -302, -133]}, "seebeck_coefficient_by_axis_microvolt_per_K": {"a": {"300 K": [-617, -419, -223, -44], "600 K": [-546, -474, -277, -82], "900 K": [101, -338, -304, -109]}, "c": {"300 K": [-538, -340, -143, 36], "600 K": [-587, -398, -199, -11], "900 K": [-380, -429, -257, -132]}}, "conductivity_over_relaxation_time_1e18_per_ohm_m_s": {"300 K": [0.037, 0.37, 3.6, 27], "600 K": [0.035, 0.31, 3.0, 24], "900 K": [0.26, 0.34, 2.7, 23]}, "conductivity_over_relaxation_time_by_axis_1e18_per_ohm_m_s": {"a": {"300 K": [0.054, 0.54, 5.3, 40], "600 K": [0.052, 0.46, 4.5, 36], "900 K": [0.38, 0.51, 4.0, 34]}, "c": {"300 K": [0.0017, 0.017, 0.13, 0.25], "600 K": [0.0008, 0.0076, 0.067, 0.23], "900 K": [0.0019, 0.0053, 0.045, 0.23]}}, "undoped_seebeck_coefficient_microvolt_per_K": {"300 K": 419, "600 K": 233, "900 K": 167}, "undoped_seebeck_coefficient_with_scattering_by_density_of_states_microvolt_per_K": {"300 K": 1067, "600 K": 569, "900 K": 392}, "undoped_seebeck_coefficient_by_axis_microvolt_per_K": {"a": {"300 K": 427, "600 K": 235, "900 K": 168}, "c": {"300 K": -1218, "600 K": -566, "900 K": -337}}, "undoped_conductivity_over_relaxation_time_1e18_per_ohm_m_s": {"300 K": 1.6e-05, "600 K": 0.022, "900 K": 0.28}, "undoped_conductivity_over_relaxation_time_by_axis_1e18_per_ohm_m_s": {"a": {"300 K": 2.4e-05, "600 K": 0.033, "900 K": 0.41}, "c": {"300 K": 2.3e-07, "600 K": 0.00017, "900 K": 0.0017}}, "undoped_carriers_of_each_sign_per_cm3": {"300 K": 130000000000000.0, "600 K": 2e+17, "900 K": 2.7e+18}, "fermi_level_above_the_conduction_band_bottom_eV": {"300 K": [-0.12, -0.06, 0.0, 0.13], "600 K": [-0.3, -0.18, -0.06, 0.12], "900 K": [-0.4, -0.3, -0.13, 0.11]}, "conductivity_mass_in_electron_masses": {"300 K": [0.76, 0.77, 0.78, 1.0], "600 K": [0.91, 0.91, 0.93, 1.2], "900 K": [1.0, 1.0, 1.1, 1.2]}, "seebeck_mass_in_electron_masses": {"300 K": [2.6, 2.6, 2.5, 1.5], "600 K": [2.0, 2.0, 2.0, 1.4], "900 K": [1.7, 1.7, 1.7, 1.3]}, "highest_power_factor_over_relaxation_time_1e10_W_per_m_K2_s": {"300 K": 19, "600 K": 29, "900 K": 35}, "doping_at_that_power_factor_per_cm3": {"300 K": 2e+20, "600 K": 3e+20, "900 K": 4e+20}, "seebeck_coefficient_at_that_power_factor_microvolt_per_K": {"300 K": -171, "600 K": -184, "900 K": -187}, "gap_of_these_bands_eV": 0.67}, "structure": {"cell": {"a": 4.569, "c": 20.377}, "sites": [["Ba", "2a", 0, 0, 0], ["Ba", "4e", 0, 0, 0.1808], ["Bi", "4e", 0, 0, 0.4067], ["O", "4e", 0, 0, 0.3041], ["O", "8g", 0, 0.5, 0.0927]], "relaxed_in": "r²SCAN", "starting_structure": "a calculated one, made by putting other elements into a structure from the Materials Project or the Crystallography Open Database and relaxing it with the learned potential PET-OMat"}, "ground_state": {"method": "r²SCAN", "program": "dft", "energy_above_hull_meV_per_atom": 42, "magnetic_order": "none"}, "notes_on_the_results": {"notes": ["The undoped crystal's own electrons and holes change the coefficient by 10 μV/K or more up to 10¹⁸ per cm³ at 600 K and up to 10¹⁹ at 900 K, and the second set's often at heavier doping and lower temperature too. Those values, of which some even have their sign reversed, hang on the gap, and on giving electrons and holes the same relaxation time. r²SCAN usually makes a gap too narrow. HSE06 gives these bands a gap of 1.00 eV.", "The bands have a gap of 0.67 eV, against a gap of 0.72 eV without spin–orbit coupling.", "Within 0.3 eV of their bottom, the conduction bands have minima at a point near k = (0.38, 0.38, 0) (4 valleys). Here k is in the reciprocal axes of the conventional cell. Valleys with a barrier of under 15 meV between them count as one. Where two bands cross, the interpolation can make the crossing look like a valley.", "The sums count the calculated bands' states within 1.2 eV of the band edges, with BoltzTraP2's limit on the Fermi function's argument (fd._FD_XMAX) set to 60. For the second set, our script finds the mean squared velocity at each energy in bins of 0.005 meV, on up to eight randomly shifted k-meshes.", "BoltzTraP2 interpolated the bands from 299 k-points that symmetry leaves distinct, and misses further points near the edges by about 1 meV. The crystal's lattice planes lie up to 10.2 Å apart, so each k-point near a band edge was put on a line of 12 across the zone, at right angles to those planes. As a check, the sums were repeated with lines of half as many, and with a Fourier series that is smoother from one line to the next, each time with other random shifts. That changes the given tables of Seebeck coefficients and conductivities by 2% or less, with a coefficient's size taken as at least 86 μV/K and at most 500.", "The values without an axis are for grains of all orientations side by side. It can conduct under 5% as well along c as it does at best, so the coefficient there is of little use, and a few carriers of the other sign can set it.", "The remaining notes are on the crystal's structure and ground state.", "The crystal lies 42 meV per atom above another structure of this formula, one built by analogy with a form of Ba₃Sb₂O₆, in space group P-1.", "At its size, the gap in r²SCAN is typically 20 to 40% too narrow, by our tests, and can be under half the real one."]}, "run_times": {"this_property": ["r²SCAN+SOC single point with band energies, 3 runs (11 atoms, 100 k-points): from 14 s (bands at 30 k-points) to 27 s (bands at 104 k-points) on 16 vCPUs (AMD EPYC), summing to 61 s.", "r²SCAN+SOC single point with band energies (11 atoms, 100 k-points, bands at 122 k-points): 5.0 min on 4 vCPUs (Intel Xeon).", "BoltzTraP2, band interpolation and Boltzmann transport, 3 runs (11 atoms, 4 bands): from 6 s to 8 s (both of those: 299 irreducible k-points) on 4 vCPUs (AMD EPYC), summing to 21 s.", "BoltzTraP2, band interpolation and search for valleys (11 atoms, 4 bands, 183 irreducible k-points): 2 s on 4 vCPUs (AMD EPYC).", "Together these used 38 vCPU-minutes."]}}